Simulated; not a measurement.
{"formula": "EuCl2", "space_group": "Pnma", "property": "orbital make-up of the electronic states", "method": {"name": "r²SCAN+rVV10, with Löwdin's projections of the states", "program": "our DFT code", "known_error": "In our tests on 61 crystals, our DFT code and VASP agreed within 0.05 eV on a centre and 1 point on a share nine times in ten, but another choice of orbitals often changes a share by 10 to 60% of itself, and typically moves a centre by 0.1 eV, or by 0.3 for an early metal's d and 0.7 for a metal's p."}, "notes": ["Our DFT code projects the states on free atoms' orbitals, made orthogonal by Löwdin's method, and our own script averages over energy, so counts and shares are approximate.", "A shell's centre is the mean energy of the middle 80% of its filled states, over all its element's atoms, and its marks are the means around their 10% and 90% points. Its count includes its share of the bonds, so a formally empty shell has one too.", "Energies are from the valence-band top, and states are counted down to −12 eV, or −17 for Eu 5d and Cl 3p. A shell may have gaps between its marks, so its centre is a mean and needn't be a level. Weight in a distant band can pull a mark far out, and the centre too.", "The shares of the highest filled and the lowest empty state are means over any states that are degenerate with them. Those within 0.3 eV can differ, since a flatter band nearby can outweigh that state.", "The rest of the states lies in shells that aren't named, such as most elements' outer s, or in no orbital, as between the atoms. Most metals' empty p shells aren't projected on, so their neighbours' counts and shares take in part of that weight.", "The d shell of Eu is wide enough to take in part of the neighbours' states, so its weight in the filled states can be too high.", "These states are calculated without spin–orbit coupling, which would split Eu 4f.", "The remaining notes are on the crystal's structure and ground state.", "r²SCAN can make the volume of a compound of divalent Eu 5% too small.", "Going by its formulas, the lowest mixture of competing phases holds more trivalent Eu than the crystal does. r²SCAN binds that ion too weakly, and so puts the crystal too low against that mixture, by up to about 30 meV per atom.", "r²SCAN puts europium's filled 4f states too high, so the real gap may be much wider than r²SCAN's.", "r²SCAN+rVV10 can choose the wrong magnetic order, or give one to a crystal that really has none."], "structure": {"cell": {"a": 7.447, "b": 4.435, "c": 8.902}, "sites": [["Eu", "4c", 0.2496, 0.25, 0.118], ["Cl", "4c", 0.0248, 0.25, 0.8334], ["Cl", "4c", 0.1435, 0.25, 0.4291]], "relaxed_in": "r²SCAN+rVV10", "starting_structure": "a calculated one from the Materials Project"}, "values": {"filled_shells": {"Eu 5d": {"electrons_per_atom": 0.9, "centre_eV": -5.77, "lower_mark_eV": -6.8, "upper_mark_eV": -4.3}, "Eu 4f": {"electrons_per_atom": 7.0, "centre_eV": -0.1, "lower_mark_eV": -0.2, "upper_mark_eV": 0.0}, "Cl 3p": {"electrons_per_atom": 5.4, "centre_eV": -5.35, "lower_mark_eV": -6.6, "upper_mark_eV": -4.4}}, "shares_within_0.3_eV_of_the_valence_band_top_percent": {"Eu 4f": 99}, "shares_within_0.3_eV_of_the_conduction_band_bottom_percent": {"Eu 5d": 80, "Eu 4f": 4, "Cl 3p": 2, "the rest": 15}, "shares_of_the_highest_filled_state_percent": {"Eu 4f": 97, "Cl 3p": 2, "Eu 5d": 1}, "shares_of_the_lowest_empty_state_percent": {"Eu 5d": 77, "Eu 4f": 5, "Cl 3p": 1, "the rest": 17}, "other_spins_edge_below_the_valence_band_top_eV": 4.08, "other_spins_edge_above_the_conduction_band_bottom_eV": 0.5, "top_and_bottom_have_opposite_spins": false}, "ground_state": {"method": "r²SCAN+rVV10", "program": "our DFT code", "energy_above_hull_meV_per_atom": 0, "magnetic_order": "ferromagnetic"}, "run_times": {"this_property": ["Our DFT code, r²SCAN+rVV10 single point with density of states (12 atoms, 72 k-points, 728-point k-mesh for the density of states, spin-polarised): 56 s on 16 vCPUs (AMD EPYC)."]}}